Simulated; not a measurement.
{"formula": "CaSnP", "space_group": "P4/nmm", "property": "surface energy and work function", "of": {"face": "(1 0 0)", "termination": "CaSnP, with CaSnP at 2.08 Å beneath it as cut"}, "method": {"name": "r²SCAN+rVV10 on a slab", "program": "dft", "known_error": "In our r²SCAN tests, work functions were 0.2 eV too low on average and up to 0.7 (37 faces of 16 crystals), and five elements' mean surface energies within 21% of measurement; compounds' are untested."}, "notes": ["The surface stress is rough: in our test on one face of a metal, it went from 0.8 to 1.9 N/m with the mesh and the thickness.", "The cut breaks 11.0 Ca–P (2.94 Å) and 5.5 Sn–Sn (3.07 Å) bonds per nm², for the two new faces together.", "The slab is bare and stoichiometric. A learned potential (PET-OMat) chose its cut and starting positions, from which r²SCAN+rVV10 relaxed it. A reconstruction may have been missed, and no other thickness was tried.", "The values leave out spin–orbit coupling."], "structure": {"origin_choice": 2, "cell": {"a": 4.162, "c": 8.775}, "sites": [["Ca", "2c", 0.25, 0.25, 0.1587], ["Sn", "2c", 0.25, 0.25, 0.5504], ["P", "2c", 0.25, 0.25, 0.8306]], "relaxed_in": "r²SCAN+rVV10", "starting_structure": "a calculated one, made by putting other elements into a structure from the Materials Project or the Crystallography Open Database and relaxing it with the learned potential PET-OMat", "slab": {"atoms": 24, "thickness_A": 16.6, "surface_cell": {"a": 4.16, "b": 8.77, "gamma": 90.0}}}, "values": {"surface_energy_J_per_m2": 0.97, "work_function_eV": 3.81, "tensile_surface_stress_averaged_over_directions_N_per_m": 0.5, "outer_atoms_move_out_from_slab_middle_A": {"Ca": -0.26, "Sn": 0.06, "P": -0.03}}, "ground_state": {"method": "r²SCAN+rVV10", "program": "dft", "energy_above_hull_meV_per_atom": 0, "magnetic_order": "none"}, "notes_on_the_results": {"notes": ["Another cut of this face gives 0.87 J/m²."]}, "run_times": {"this_property": ["The learned potential PET-OMat, first guess at the structure, which DFT may not use (6 atoms): 11 s on 4 vCPUs (AMD EPYC).", "The learned potential PET-OMat, screening and relaxations of candidate slabs, 3 runs (at most 112 atoms): from 37 s (1 face) to 3.4 min (14 faces) on 16 vCPUs, summing to 4.7 min.", "r²SCAN+rVV10 relaxation in a fixed cell, 4 runs (cell with vacuum, 5 steps): from 14 s (12 atoms, 81 k-points) to 2.9 min (30 atoms, 35 k-points) on 16 vCPUs (Intel Xeon), summing to 5.3 min.", "r²SCAN+rVV10 single point, 7 runs: from 6 s (6 atoms, 1,456 k-points) to 1.9 min (48 atoms, 49 k-points, cell with vacuum) on 16 vCPUs, summing to 4.9 min.", "r²SCAN+rVV10 single point (6 atoms, 1,352 k-points): 27 s on 4 vCPUs (Intel Xeon).", "Together these used 4.0 vCPU-hours.", "These runs were for 4 cuts of its faces together."]}}